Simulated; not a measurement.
{"material": "Ta(110) on MoO₂(−101) (tugarinovite structure)", "family": "metal films on ceramics with which they would react", "design": {"metal": "Ta(110)", "substrate": "MoO2(-101)"}, "interface": "Ta(110) on MoO₂(−101) (tugarinovite structure)", "metal_structure": "bcc", "model": "A clean film on a clean face, at 0 K. It is strained to a common cell with at least six of its atoms to a layer, and never to a smaller one or a multiple of that, even where the two lattices match, so it usually meets the face at many different sites. The work of adhesion is the work to part them, or twice the metal's surface energy if that is less. The contact angle follows from it by the Young–Dupré equation.", "method": "r²SCAN+rVV10 with PAW at 450 eV, in the DFT code. The learned potential PET-MAD searched for the face's reconstruction and the film's placing, and DFT relaxed the lowest that it found, with the ceramic's lower half held and the film's outer layers rigid. There is no dipole correction. Each material's crystal and surface energy, and an insulator's band edges, were calculated once beforehand, and aren't among this design's timed runs.", "check_against_measurements": {"summary": "This method failed its check. On 45 pairs that would react, changes in the work of adhesion were 1.3 J/m² from those of liquid drops, mostly read at second hand, where 0.45 was allowed and predicting none gives 0.94. Under half of the large changes had the right sign. The drops' works were divided by 0.78, for temperature. A real drop lies on the products of its reaction, while this film lies on the unreacted crystal. The angle was not scored, and the height and any barrier are unchecked.", "properties": {}}, "known_limit": "The work to part is the strained film's, while the metal's surface energy is the unstrained one. The contact angle, the cap on the work of adhesion and any interface energy therefore mix the two, and may be biased where the strain changes the film's area by over 5%, as it does in this cell. The size of that bias wasn't calculated. There is no Hubbard U, and no spin unless the metal is a magnet, so the oxide's metal ions at the cut face may be poorly described.", "work_of_adhesion_J_per_m2": 4.02, "work_to_part_J_per_m2": 4.02, "work_to_part_before_sides_relax_J_per_m2": 6.92, "work_to_part_by_PET_MAD_J_per_m2": 3.16, "given_back_as_sides_relax_J_per_m2": {"film": 0.21, "ceramic": 2.7}, "contact_angle_degrees": 66, "metal_surface_energy_J_per_m2": 2.86, "ceramic_surface_energy_mean_of_both_faces_J_per_m2": 2.04, "first_layer_above_highest_ceramic_atom_angstrom": 0.99, "first_layer_to_nearest_ceramic_atom": {"Ta–O": {"least_angstrom": 1.96, "mean_angstrom": 2.1, "film_atoms": 10, "film_atoms_near_the_least": 9, "near_means_within_angstrom": 0.35}, "Ta–Mo": {"least_angstrom": 2.75, "mean_angstrom": 3.09, "film_atoms": 10, "film_atoms_near_the_least": 7, "near_means_within_angstrom": 0.35}}, "in_the_top_angstrom_of_a_cell_of_the_bare_face": "2 O", "area_angstrom2": 81.1, "film_principal_strains": [0.0333, 0.0225], "angle_as_laid_between_film_shortest_in_plane_bond_and_face_shortest_repeat_degrees": 0.0, "k_mesh": [4, 3, 1], "crystals": ["MoO₂ is indexed in P21/c, with a = 5.522 Å, b = 4.864 Å, c = 5.625 Å, β = 120.2°, as DFT relaxed it. It started from the Materials Project's entry mp-559140, which PET-MAD relaxed first."], "structure_relaxed_by_PET_MAD": {"cell_angstrom": [[-5.561, 4.864, 0.0], [-5.561, -9.727, 0.0], [0.0, 0.0, 28.989]], "elements": ["O", "O", "O", "O", "O", "O", "Mo", "Mo", "Mo", "Mo", "Mo", "Mo", "O", "O", "O", "O", "O", "O", "O", "O", "O", "O", "O", "O", "Mo", "Mo", "Mo", "Mo", "Mo", "Mo", "O", "O", "O", "O", "O", "O", "O", "O", "O", "O", "O", "O", "Mo", "Mo", "Mo", "Mo", "Mo", "Mo", "O", "O", "O", "O", "O", "O", "O", "O", "O", "O", "O", "O", "Mo", "Mo", "Mo", "Mo", "Mo", "Mo", "O", "O", "O", "O", "O", "O", "Ta", "Ta", "Ta", "Ta", "Ta", "Ta", "Ta", "Ta", "Ta", "Ta", "Ta", "Ta", "Ta", "Ta", "Ta", "Ta", "Ta", "Ta", "Ta", "Ta", "Ta", "Ta", "Ta", "Ta", "Ta", "Ta", "Ta", "Ta", "Ta", "Ta", "Ta", "Ta", "Ta", "Ta", "Ta", "Ta", "Ta", "Ta", "Ta", "Ta"], "positions_angstrom": [[-7.016, 0.187, 5.5], [-7.016, -4.677, 5.5], [-1.455, 0.187, 5.5], [-4.354, -5.668, 5.898], [-9.915, -5.668, 5.898], [-4.354, -0.804, 5.898], [-8.405, -4.885, 6.731], [-2.845, -0.021, 6.731], [-2.845, -4.885, 6.731], [-5.792, -0.09, 6.943], [-5.792, -4.954, 6.943], [-0.232, -0.09, 6.943], [-9.891, -3.832, 7.688], [-4.331, 1.032, 7.688], [-4.331, -3.832, 7.688], [-7.152, -3.801, 7.896], [-1.591, 1.063, 7.896], [-7.152, 1.063, 7.896], [-8.482, -1.346, 8.111], [-8.482, -6.21, 8.111], [-2.921, -1.346, 8.111], [-5.812, -1.479, 8.22], [-5.812, -6.343, 8.22], [-5.812, 3.385, 8.22], [-4.225, -7.294, 9.199], [-4.225, 2.433, 9.199], [-4.225, -2.431, 9.199], [-7.316, -2.411, 9.308], [-7.316, -7.274, 9.308], [-1.755, -2.411, 9.308], [-5.739, -3.384, 10.226], [-5.739, -8.248, 10.226], [-5.739, 1.479, 10.226], [-8.6, -3.485, 10.389], [-3.039, 1.378, 10.389], [-3.039, -3.485, 10.389], [-4.377, -5.917, 10.517], [-4.377, 3.81, 10.517], [-4.377, -1.054, 10.517], [-7.223, -0.951, 10.674], [-7.198, -5.824, 10.698], [-1.68, -0.973, 10.693], [-5.652, -4.805, 11.639], [-0.108, -0.023, 11.606], [-5.678, 0.075, 11.582], [-3.185, -4.876, 11.752], [-8.724, -4.937, 11.77], [-3.196, -0.01, 11.731], [-7.114, -3.826, 12.584], [-1.588, 0.925, 12.671], [-7.198, 1.014, 12.65], [-10.07, -3.806, 12.718], [-4.497, 1.08, 12.802], [-4.422, -3.758, 12.864], [-5.844, -1.246, 13.011], [-5.818, -6.209, 13.067], [-5.861, 3.466, 13.051], [-8.588, -1.372, 13.157], [-8.578, -6.295, 13.135], [-3.056, -1.331, 13.215], [-7.09, -2.389, 14.03], [-7.065, -7.421, 13.997], [-1.661, -2.543, 14.12], [-4.539, -7.36, 14.13], [-4.665, 2.391, 14.235], [-4.572, -2.275, 14.155], [-8.515, -3.711, 14.591], [-3.032, 1.309, 14.949], [-2.174, -4.247, 15.348], [-5.859, -3.577, 15.135], [-4.794, -5.934, 15.577], [-4.275, 4.022, 15.469], [-5.864, -2.066, 16.605], [-8.583, -0.995, 16.54], [-8.865, -4.08, 16.433], [-8.609, -7.003, 16.57], [-11.662, -0.031, 16.66], [-11.334, -2.847, 16.564], [-11.528, -5.924, 16.555], [-11.553, -8.903, 16.442], [-14.322, -4.976, 16.372], [-8.66, 1.979, 16.634], [-4.487, -1.055, 18.847], [-7.255, -0.096, 18.858], [-7.321, -3.021, 18.827], [-7.348, -5.97, 18.894], [-10.086, 0.862, 18.82], [-10.062, -2.053, 18.896], [-10.149, -4.969, 18.887], [-10.093, -7.883, 18.795], [-12.906, -4.015, 18.764], [-12.855, -6.913, 18.856], [-5.92, -2.053, 21.159], [-8.7, -1.08, 21.159], [-8.7, -3.998, 21.159], [-8.7, -6.916, 21.159], [-11.481, -0.107, 21.159], [-11.481, -3.025, 21.159], [-11.481, -5.944, 21.159], [-11.481, -8.862, 21.159], [-14.261, -4.971, 21.159], [-8.7, 1.838, 21.159], [-4.53, -1.08, 23.489], [-7.31, -0.107, 23.489], [-7.31, -3.025, 23.489], [-7.31, -5.944, 23.489], [-10.09, 0.866, 23.489], [-10.09, -2.053, 23.489], [-10.09, -4.971, 23.489], [-10.09, -7.889, 23.489], [-12.871, -3.998, 23.489], [-12.871, -6.916, 23.489]]}, "structure_relaxed_by_DFT": {"cell_angstrom": [[-5.561, 4.864, 0.0], [-5.561, -9.727, 0.0], [0.0, 0.0, 28.989]], "elements": ["O", "O", "O", "O", "O", "O", "Mo", "Mo", "Mo", "Mo", "Mo", "Mo", "O", "O", "O", "O", "O", "O", "O", "O", "O", "O", "O", "O", "Mo", "Mo", "Mo", "Mo", "Mo", "Mo", "O", "O", "O", "O", "O", "O", "O", "O", "O", "O", "O", "O", "Mo", "Mo", "Mo", "Mo", "Mo", "Mo", "O", "O", "O", "O", "O", "O", "O", "O", "O", "O", "O", "O", "Mo", "Mo", "Mo", "Mo", "Mo", "Mo", "O", "O", "O", "O", "O", "O", "Ta", "Ta", "Ta", "Ta", "Ta", "Ta", "Ta", "Ta", "Ta", "Ta", "Ta", "Ta", "Ta", "Ta", "Ta", "Ta", "Ta", "Ta", "Ta", "Ta", "Ta", "Ta", "Ta", "Ta", "Ta", "Ta", "Ta", "Ta", "Ta", "Ta", "Ta", "Ta", "Ta", "Ta", "Ta", "Ta", "Ta", "Ta", "Ta", "Ta"], "positions_angstrom": [[-7.016, 0.187, 5.5], [-7.016, -4.677, 5.5], [-1.455, 0.187, 5.5], [-4.354, -5.668, 5.898], [-9.915, -5.668, 5.898], [-4.354, -0.804, 5.898], [-8.405, -4.885, 6.731], [-2.845, -0.021, 6.731], [-2.845, -4.885, 6.731], [-5.792, -0.09, 6.943], [-5.792, -4.954, 6.943], [-0.232, -0.09, 6.943], [-9.891, -3.832, 7.688], [-4.331, 1.032, 7.688], [-4.331, -3.832, 7.688], [-7.152, -3.801, 7.896], [-1.591, 1.063, 7.896], [-7.152, 1.063, 7.896], [-8.482, -1.346, 8.111], [-8.482, -6.21, 8.111], [-2.921, -1.346, 8.111], [-5.812, -1.479, 8.22], [-5.812, -6.343, 8.22], [-5.812, 3.385, 8.22], [-4.225, -7.294, 9.199], [-4.225, 2.433, 9.199], [-4.225, -2.431, 9.199], [-7.316, -2.411, 9.308], [-7.316, -7.274, 9.308], [-1.755, -2.411, 9.308], [-5.739, -3.384, 10.226], [-5.739, -8.248, 10.226], [-5.739, 1.479, 10.226], [-8.6, -3.485, 10.389], [-3.039, 1.378, 10.389], [-3.039, -3.485, 10.389], [-4.377, -5.917, 10.517], [-4.377, 3.81, 10.517], [-4.377, -1.054, 10.517], [-7.225, -0.954, 10.669], [-7.216, -5.818, 10.664], [-1.674, -0.99, 10.695], [-5.672, -4.821, 11.616], [-0.106, -0.05, 11.621], [-5.664, 0.072, 11.56], [-3.18, -4.886, 11.733], [-8.733, -4.92, 11.752], [-3.186, -0.025, 11.726], [-7.195, -3.892, 12.694], [-1.611, 0.873, 12.651], [-7.173, 0.956, 12.633], [-10.026, -3.879, 12.836], [-4.5, 1.047, 12.795], [-4.432, -3.828, 12.86], [-5.761, -1.311, 12.924], [-5.915, -6.241, 12.957], [-5.858, 3.432, 13.035], [-8.584, -1.4, 13.086], [-8.639, -6.349, 13.075], [-3.076, -1.407, 13.178], [-7.037, -2.34, 13.96], [-7.155, -7.444, 13.991], [-1.611, -2.588, 14.147], [-4.758, -7.326, 14.046], [-4.638, 2.388, 14.227], [-4.565, -2.341, 14.107], [-8.606, -3.026, 15.076], [-3.061, 1.2, 14.953], [-2.154, -4.36, 15.306], [-5.948, -3.626, 15.115], [-4.696, -6.03, 15.554], [-4.22, 3.996, 15.428], [-5.731, -2.176, 16.597], [-8.427, -1.208, 16.465], [-8.878, -4.261, 16.568], [-8.593, -7.12, 16.59], [-11.63, -0.16, 16.617], [-11.42, -3.018, 16.579], [-11.481, -6.052, 16.55], [-11.536, -8.982, 16.452], [-14.286, -5.088, 16.422], [-8.602, 1.85, 16.615], [-4.424, -1.208, 18.865], [-7.206, -0.24, 18.816], [-7.26, -3.164, 18.776], [-7.288, -6.089, 18.873], [-10.024, 0.71, 18.784], [-10.013, -2.207, 18.836], [-10.105, -5.115, 18.883], [-10.057, -8.045, 18.785], [-12.851, -4.144, 18.768], [-12.803, -7.059, 18.839], [-5.86, -2.203, 21.07], [-8.64, -1.231, 21.07], [-8.64, -4.149, 21.07], [-8.64, -7.067, 21.07], [-11.42, -0.258, 21.07], [-11.42, -3.176, 21.07], [-11.42, -6.094, 21.07], [-11.42, -9.012, 21.07], [-14.201, -5.122, 21.07], [-8.64, 1.688, 21.07], [-4.47, -1.231, 23.4], [-7.25, -0.258, 23.4], [-7.25, -3.176, 23.4], [-7.25, -6.094, 23.4], [-10.03, 0.715, 23.4], [-10.03, -2.203, 23.4], [-10.03, -5.122, 23.4], [-10.03, -8.04, 23.4], [-12.811, -4.149, 23.4], [-12.811, -7.067, 23.4]]}, "notes_on_the_results": {"warnings": ["By PET-MAD's energies of known phases, these two would react, by 0.78 eV an atom. This is their contact before any new phase has grown."]}, "run_times": ["search of a film's placings with PET-MAD (112 atoms): 190 s on 16 vCPUs (AMD EPYC).", "r²SCAN+rVV10 relaxation of a slab, 6 runs (40 to 112 atoms): 35 to 2,277 s each on 16 vCPUs (Intel Xeon)."]}